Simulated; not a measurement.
{"series": "Knocking O off TiN(111), with a full layer of O in the places of the next N, from atom 84", "what_changes": "the kick's angle from the normal, at one azimuth", "about": "These values are gathered from the members' own records, and the series may have further members that aren't given here. A pair of members is compared in the methods that have both. The methods disagree on it if two put it in opposite orders, each by more than any stated margin, and it's otherwise too close to tell if one is within that margin. Signs are counted likewise. A percentage is null where the mean size is within the margin. Agreement between methods doesn't show that they're right.", "quantities": [{"quantity": "the frozen removal energy, in eV", "methods_and_checks": ["In VASP, on few k-points. The energy to take the kicked atoms far away with every atom frozen, theirs and the slab's, as single points on the r²SCAN structure. The slab and the free atoms are each neutral, and each the lowest that a few starting spins led to. The other methods start from r²SCAN's electronic states, and only rVV10 has long-range dispersion. Nothing relaxes, so it's more than a desorption energy. It can't be measured."], "members": [{"member": "0°", "r²SCAN": 8.16, "r²SCAN+rVV10": 8.28, "PBEsol": 8.52, "RPBE": 7.48}, {"member": "25°", "r²SCAN": 8.16, "r²SCAN+rVV10": 8.28, "PBEsol": 8.52, "RPBE": 7.48}, {"member": "50°", "note": "Its own record lists doubts.", "r²SCAN": 8.16, "r²SCAN+rVV10": 8.28, "PBEsol": 8.52, "RPBE": 7.48}], "agreement": {"margin": 0.1, "all methods": {"on_each_member's_sign": {"agree": 3, "disagree": 0}, "on_each_pair's_order": {"agree": 0, "disagree": 0, "too_close_to_tell": 3}}, "r²SCAN+rVV10 against r²SCAN": {"on_each_member's_sign": {"agree": 3, "disagree": 0}, "on_each_pair's_order": {"agree": 0, "disagree": 0, "too_close_to_tell": 3}, "mean_difference": 0.12, "mean_absolute_difference_as_percent_of_the_mean_size": 1.5, "mean_absolute_difference_in_changes_between_members_as_percent_of_their_mean_size": null}, "PBEsol against r²SCAN": {"on_each_member's_sign": {"agree": 3, "disagree": 0}, "on_each_pair's_order": {"agree": 0, "disagree": 0, "too_close_to_tell": 3}, "mean_difference": 0.36, "mean_absolute_difference_as_percent_of_the_mean_size": 4.4, "mean_absolute_difference_in_changes_between_members_as_percent_of_their_mean_size": null}, "RPBE against r²SCAN": {"on_each_member's_sign": {"agree": 3, "disagree": 0}, "on_each_pair's_order": {"agree": 0, "disagree": 0, "too_close_to_tell": 3}, "mean_difference": -0.68, "mean_absolute_difference_as_percent_of_the_mean_size": 8.3, "mean_absolute_difference_in_changes_between_members_as_percent_of_their_mean_size": null}}}]}